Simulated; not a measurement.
{"formula": "MgNpBr6", "space_group": "C2/m", "property": "Mössbauer parameters", "of": {"nucleus": "237Np"}, "method": {"name": "r²SCAN+rVV10", "program": "dft", "known_error": "In our tests its isomer shifts missed 6 measured ones by 6 mm/s on average, of a range of 92."}, "notes": ["The parameters are for atoms at rest. They are calculated with harder PAW data than usual. Velocities are for the γ ray of 59.54 keV. The coupling is eQVzz, for the ground level's tabulated quadrupole moment Q of +3886 mb (Stone, IAEA, INDC(NDS)-0833, 2021).", "The isomer shift is against NpAl₂, from the density at the nucleus by a straight line that is fitted to the measured shifts of 6 sites. So few sites, of which only one is in a metal, make the known error itself unsure. The one of Np(VI) was missed by 16 mm/s when it was left out of the fit. We haven't compared this nucleus's calculated couplings with measured ones.", "Spin–orbit coupling is left out, which can move the gradients at and beside Np. In our tests it moved some heavy elements' by next to nothing, and Bi's in Bi₂Se₃ by over half.", "The gradients are those of the magnetic state, whose order, uneven filling of the orbitals or slight distortion can give a site a gradient or an asymmetry that the structure's symmetry forbids.", "The remaining notes are on the crystal's structure and ground state.", "A partly filled 5f shell has several states in r²SCAN, and a calculation can end in one that is up to 0.1 eV per atom above the lowest, with another gap and another ranking of the magnetic orders.", "The ground state's moments on neptunium are the spins alone, without the orbital moments that spin–orbit coupling brings. The real moments on neptunium, and their order, may be quite different, or they may vanish.", "r²SCAN puts the filled 5f levels of neptunium too high and the empty ones too low, so the real gap may be much wider than r²SCAN's, as it was by 1.5 to 2 eV in our tests of three dioxides.", "r²SCAN+rVV10 can choose the wrong magnetic order, or give one to a crystal that really has none."], "values": {"sites": {"Np": {"isomer_shift_mm_per_s": -1, "quadrupole_coupling_mm_per_s": null}}}, "structure": {"cell": {"a": 6.722, "b": 11.662, "c": 6.722, "beta": 108.54}, "sites": [["Mg", "2a", 0, 0, 0], ["Np", "2d", 0, 0.5, 0.5], ["Br", "4i", 0.2507, 0, 0.7518], ["Br", "8j", 0.2381, 0.161, 0.2403]], "relaxed_in": "r²SCAN+rVV10", "starting_structure": "a calculated one from the Alexandria database"}, "ground_state": {"method": "r²SCAN+rVV10", "program": "dft", "energy_above_hull_meV_per_atom": 20, "magnetic_order": "antiferromagnetic"}, "notes_on_the_results": {"notes": ["At Np the calculation gives a quadrupole coupling eQVzz of −18.68 mm/s, from Vzz = −9.55 at 88° to its shortest bond (to Br) and η = 0.60, with Vzz in 10²¹ V/m².", "No quadrupole coupling is given as a value, since the f shell may be partly filled, and this calculation can't be relied on for which of its orbitals are filled.", "No hyperfine field is given, since at Np it usually comes mostly from the 5f electrons' orbital moment, which needs spin–orbit coupling."]}, "run_times": {"this_property": ["r²SCAN+rVV10 single point with electric field gradients (16 atoms, 90 k-points, spin-polarised, 800 eV cutoff): 8.1 min on 16 vCPUs (Intel Xeon)."]}}